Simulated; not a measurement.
{"formula": "Ag3VS4", "space_group": "P-43m", "property": "piezoelectric response", "method": {"name": "r²SCAN+rVV10, from the Berry phases and stresses of strained cells, the Born charges and the vibrations at Γ, at 0 K, with the response to a field in r²SCAN", "program": "dft", "known_error": "In our tests of r²SCAN on three crystals like wurtzite, d₃₃ was 2 to 20% from the measured one, and a soft crystal's coefficients, or those whose electrons' and atoms' parts largely cancel, can be much further off."}, "notes": ["The coefficients are the independent ones of one domain, in Voigt's notation, with x along a and y in the plane of a and b. e is for a held strain, and d for a free crystal. Both change sign in the inverted crystal.", "The remaining notes are on the crystal's structure and ground state.", "r²SCAN+rVV10 puts Cu's and Ag's filled d levels too high, so such a compound's gap is typically 0.6 to 1.1 eV too narrow, and can close."], "caution": "Some of these results are doubtful; see the notes after them.", "values": {"largest_longitudinal_e_C_per_m2": 0.07, "largest_longitudinal_d_pC_per_N": 7.0, "largest_shear_d_pC_per_N": 12.1, "size_of_hydrostatic_d_pC_per_N": 0.0, "largest_longitudinal_g_mV_m_per_N": 131, "largest_thickness_coupling_k2_percent": 0.3, "largest_shear_thickness_coupling_k2_percent": 1.4, "largest_clamped_film_e31f_C_per_m2": 0.11, "largest_harvesting_figure_GPa": 0.22, "e_C_per_m2": {"e14": -0.06}, "d_pC_per_N": {"d14": -12.1}, "elastic_constants_GPa": {"C11": 52.9, "C12": 14.2, "C44": 5.0}}, "structure": {"cell": {"a": 5.922}, "sites": [["Ag", "3c", 0, 0.5, 0.5], ["V", "1b", 0.5, 0.5, 0.5], ["S", "4e", 0.2817, 0.2817, 0.2817]], "relaxed_in": "r²SCAN+rVV10", "starting_structure": "a calculated one, made by putting other elements into a structure from the Materials Project or the Crystallography Open Database and relaxing it with the learned potential PET-OMat"}, "ground_state": {"method": "r²SCAN+rVV10", "program": "dft", "energy_above_hull_meV_per_atom": 58, "magnetic_order": "none"}, "notes_on_the_results": {"notes": ["The longitudinal e is largest in size along [111], at −0.07 C/m². Of that, +0.15 comes from the electrons with the atoms held, and −0.22 from the atoms' shifts, to which the vibration at 393 cm⁻¹ (54% V and 45% S, by kinetic energy) gives −0.12.", "A plate's most nearly longitudinal thickness vibration has a coupling k² of up to 0.3%, with the plate's normal along [111]. Along it, the static permittivity with the cell held is 5.9, and the stiffness against stretching is 34 GPa. A shear thickness vibration's k² is up to 1.4%, with the normal along [110]. Its motion is along (x, y, z) = (0.00, 0.00, 1.00), with an e of 0.06 C/m² in size and a stiffness at zero field of 5.0 GPa. The static permittivity along that normal is 5.9.", "In a film that its substrate holds in the plane, the transverse coefficient e₃₁,f, which is the charge on its faces for a stretch in the plane, is up to 0.11 C/m² in size, with the film's normal along (x, y, z) = (0.38, 0.38, 0.84). With that normal, e₃₁,f is +0.11 C/m² for a stretch along (x, y, z) = (0.71, −0.71, 0.00), against +0.04 for one across that. Of the +0.11, −0.23 comes from the electrons with the atoms held, and +0.34 from the atoms' shifts, to which the vibration at 393 cm⁻¹ (54% V and 45% S, by kinetic energy) gives +0.19. The harvesting figure e₃₁,f²/ε is up to 0.22 GPa, with the normal along (x, y, z) = (0.38, 0.38, 0.84), where the film's relative permittivity is 6.0.", "In size, the largest longitudinal d is 7.0 pC/N, along [111]. The largest voltage coefficient g of a plate with electrodes on its faces, which is d over the free crystal's permittivity, both along its normal, is 131 mV m/N, along [111]. The largest shear coefficient of any cut is 12.1 pC/N in size, with the field along [001], and the shear in the plane normal to the field. The crystal isn't polar, so an equal pressure on all sides gives no polarisation.", "No total e here reaches 0.1 C/m², and two programs' values can differ by 0.02 C/m², so e and the figures that follow from it are rough.", "The remaining notes are on the crystal's structure and ground state.", "The crystal lies 58 meV per atom above another structure of this formula, one from our own calculations in space group Pmn2_1."]}, "run_times": {"this_property": ["r²SCAN+rVV10 finite-difference Γ-point phonons with their ground state (8 atoms, 108 k-points): 33 s on 16 vCPUs (Intel Xeon).", "r²SCAN DFPT permittivity and Born charges with their ground state (8 atoms, 108 k-points, further k-points of its own for the field's response): 45 s on 4 vCPUs (Intel Xeon).", "r²SCAN+rVV10 single point with Berry-phase polarisation, 3 runs (8 atoms, 6×6×6 k-mesh): 17 to 33 s each on 4 vCPUs (Intel Xeon), summing to 82 s.", "Together these used 17 vCPU-minutes."]}}